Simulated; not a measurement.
{"formula": "Ba2MnTeSe2", "space_group": "Pnma", "property": "relaxed structure and formation energy", "method": {"name": "r²SCAN+rVV10", "program": "dft"}, "notes": ["A learned potential took the relaxation's first steps, and DFT finished it. No distortion of lower symmetry was looked for, except any that an order of spins or orbitals brings, so the crystal may be unstable against one.", "The values with spin–orbit coupling rest on a further run, with no atom moved and the spins started along c. All the others leave it out.", "The hull is built from a list of measured and predicted phases of these elements, in the same method. Most of those were relaxed by a learned potential and then loosely by DFT, which in a few left the potential's cell as it was.", "In our tests the cohesive energies of 22 transition metals missed by 0.4 eV per atom on average, and a compound carries its elements' errors in proportion.", "A label such as Ba1 counts that element's sites, in the structure's order.", "Our list of phases has no other structure of this formula, so none was compared.", "The relaxed crystal is itself among the listed phases, one from the Materials Project.", "Its gap is called direct or indirect in the zone of the magnetic cell, which is twice as large as the crystal's primitive cell and folds its bands.", "Without a U, the gap in r²SCAN+rVV10 of a compound with moments on an open d shell can be several times too narrow.", "r²SCAN+rVV10 can choose the wrong magnetic order, or give one to a crystal that really has none."], "structure": {"cell": {"a": 9.248, "b": 4.597, "c": 18.074}, "sites": [["Ba", "4c", 0.0826, 0.25, 0.2122], ["Ba", "4c", 0.2274, 0.25, 0.9573], ["Mn", "4c", 0.1354, 0.25, 0.6371], ["Te", "4c", 0.0034, 0.25, 0.4016], ["Se", "4c", 0.1823, 0.25, 0.7734], ["Se", "4c", 0.3768, 0.25, 0.5733]], "relaxed_in": "r²SCAN+rVV10", "before_relaxation": {"source": "a calculated one from the Materials Project", "space_group": "Pnma", "cell": {"a": 9.357, "b": 4.671, "c": 18.25}, "sites": [["Ba", "4c", 0.0853, 0.25, 0.2127], ["Ba", "4c", 0.2283, 0.25, 0.9571], ["Mn", "4c", 0.1346, 0.25, 0.6361], ["Te", "4c", 0.0037, 0.25, 0.4016], ["Se", "4c", 0.1785, 0.25, 0.7716], ["Se", "4c", 0.3751, 0.25, 0.5734]]}}, "values": {"formation_energy_eV_per_atom": -1.84, "energy_above_hull_meV_per_atom": 0, "cohesive_energy_eV_per_atom": 4.48, "band_gap_eV": 1.62, "gap_is_direct": true, "least_direct_gap_eV": 1.62, "density_g_per_cm3": 5.32, "volume_Å3_per_atom": 32.01, "magnetic_order": "antiferromagnetic", "kind_of_order_is_decided_in_this_method": true, "net_moment_μB_per_formula_unit": 0.0, "formation_energy_with_spin_orbit_eV_per_atom": -1.837, "band_gap_with_spin_orbit_eV": 1.56, "dimensions_of_bonding": 3, "is_polar": false, "nearest_neighbours_Å": {"Mn–Se": 2.5, "Mn–Te": 2.72, "Ba–Se": 3.26}, "neighbours": {"Ba1": "6 Se (2 at 3.35, 2 at 3.37 and 2 at 3.42 Å) and 1 Te at 3.50 Å [1 more Te at 4.40 Å]", "Ba2": "4 Se (2 at 3.26, 1 at 3.29 and 1 at 3.35 Å) and 3 Te (2 at 3.53 and 1 at 3.61 Å)", "Mn": "2 Se at 2.50 and 2.51 Å and 2 Te at 2.72 Å [MnSe₂Te₂ tetrahedron, angles 107 to 115°]", "Te": "2 Mn at 2.72 Å (115° apart) and 4 Ba (1 at 3.50, 2 at 3.53 and 1 at 3.61 Å)", "Se1": "1 Mn at 2.50 Å and 5 Ba (3 at 3.35 and 2 at 3.37 Å)", "Se2": "1 Mn at 2.51 Å and 5 Ba (2 at 3.26, 1 at 3.29 and 2 at 3.42 Å)"}, "shortest_distances_of_other_pairs_Å": {"Ba–Mn": 3.73}, "lowest_mixture_of_other_formulas": [{"formula": "Ba2MnSe3", "space_group": "Pnma", "share_of_atoms": 0.667, "formation_energy_eV_per_atom": -1.942, "structure_is_from": "the Materials Project"}, {"formula": "Ba2MnTe3", "space_group": "Pnma", "share_of_atoms": 0.333, "formation_energy_eV_per_atom": -1.617, "structure_is_from": "the Materials Project"}], "energy_above_that_mixture_meV_per_atom": -6}, "notes_on_the_results": {"notes": ["Through its 1 Te and 6 Se, Ba1 shares faces with 2 Ba, edges with 7 Ba and 4 Mn, and corners with 7 Ba. Through its 3 Te and 4 Se, Ba2 shares edges with 11 Ba and 3 Mn, and corners with 3 Ba and 4 Mn. Through its 2 Te and 2 Se, Mn shares edges with 7 Ba, and corners with 4 Ba and 2 Mn (Mn–Te–Mn 115°).", "The formation energy is relative to bcc Ba, antiferromagnetic δ-Mn (lower in r²SCAN+rVV10 than its usual form), trigonal Te and trigonal Se."], "on_the_method": {"known_error": "On compounds with a large volume per atom in our tests, it missed measured formation enthalpies by 0.06 eV per atom and volumes by 1.7% on average. Its competing phases and elements may have used any of our builds. Put on one zero, their energies agreed within 0.13 meV per atom in nine of ten, but about one magnetic run in fifty ended in another state."}}, "run_times": {"relaxation_and_ground_state": ["The learned potential PET-OMat, first guess at the structure, which DFT may not use (24 atoms): 8 s on 4 vCPUs (AMD EPYC).", "r²SCAN+rVV10 single point, 4 runs (24 atoms, 12 k-points, spin-polarised): from 32 s to 46 s (both of those: light settings) on 4 vCPUs (AMD EPYC), summing to 2.8 min.", "r²SCAN+rVV10 single point, 11 runs (spin-polarised): from 9 s (24 atoms, 12 k-points, light settings) to 51 s (48 atoms, 24 k-points) on 16 vCPUs (AMD EPYC), summing to 4.0 min.", "r²SCAN+rVV10 relaxation, 2 runs (spin-polarised, 5 steps): 29 s (24 atoms, 12 k-points) and 64 s (48 atoms, 8 k-points) on 16 vCPUs (AMD EPYC).", "r²SCAN+rVV10 single point with band energies, 3 runs (48 atoms, spin-polarised): from 54 s (6 k-points, bands at 11 k-points) to 2.7 min (24 k-points, bands at 34 k-points) on 16 vCPUs (AMD EPYC), summing to 4.8 min.", "r²SCAN+rVV10+SOC single point with band energies (48 atoms, 6 k-points, bands at 11 k-points): 3.1 min on 16 vCPUs (AMD EPYC).", "Together these used 3.8 vCPU-hours."]}}